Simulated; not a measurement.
{"formula": "Bi2SnS4", "space_group": "C2/m", "property": "refractive index and optical absorption", "method": {"name": "r²SCAN+rVV10 by independent particles, moved to HSE06's gap, without excitons, local fields, phonons or spin–orbit coupling", "program": "dft", "known_error": "In our test on PbTe, whose gap spin–orbit coupling nearly closes, this method falsely made it a solar cell of 28% efficiency."}, "notes": ["If p, d or f levels of Bi form a band edge, spin–orbit coupling mixes them, which can brighten a weak or forbidden transition, though not one that parity forbids, and can shrink the spread between polarisations.", "The onsets share the error of HSE06's gap. In our tests on 56 compounds of Tl, Pb or Bi, HSE06 without spin–orbit coupling missed the measured gap by 0.5 eV on average, and was usually too wide.", "Coordinates of k are in the reciprocal axes of the conventional cell.", "The remaining notes are on the crystal's structure and ground state.", "The ground state's two gaps alone don't show whether spin–orbit coupling has inverted the bands.", "Without spin–orbit coupling, the gap in r²SCAN+rVV10 of a compound of Pb, Bi or Po can be far wider than the real one, as it is in PbTe and Bi₂Te₃.", "With spin–orbit coupling a gap in r²SCAN+rVV10 is usually too narrow, unless the bands are inverted, so it needn't be nearer the real one than the gap without."], "caution": "Some of these results are doubtful; see the notes after them.", "values": {"refractive_index_at_long_wavelengths": 3.55, "electronic_permittivity": 12.6, "refractive_index_at_589_nm": 4.26, "refractive_index_at_589_nm_by_polarisation": {"at 17° from a": 4.0, "at 42° from c": 4.26, "along b": 4.51}, "birefringence_at_long_wavelengths": 0.255, "birefringence_at_589_nm": 0.51, "abbe_number": null, "onset_of_direct_absorption_at_1_per_μm_eV": 1.16, "onset_above_band_gap_eV": 0.39, "onset_of_direct_absorption_at_10_per_μm_eV": 1.88, "direct_absorption_at_589_nm_per_μm": 15, "efficiency_of_an_ideal_solar_cell_0.5_μm_thick_by_direct_absorption_percent": 18.6}, "structure": {"cell": {"a": 15.126, "b": 4.022, "c": 6.908, "beta": 115.02}, "sites": [["Bi", "4i", 0.2709, 0, 0.2772], ["Sn", "2a", 0, 0, 0], ["S", "4i", 0.127, 0, 0.4519], ["S", "4i", 0.3654, 0, 0.0074]], "relaxed_in": "r²SCAN+rVV10", "starting_structure": "a calculated one from the Alexandria database"}, "ground_state": {"method": "r²SCAN+rVV10", "program": "dft", "energy_above_hull_meV_per_atom": 88, "magnetic_order": "none"}, "notes_on_the_results": {"notes": ["Spin–orbit coupling takes much of HSE06's gap, so this spectrum, which lacks it, may be far from the real one.", "Every transition is moved up by 0.21 eV, which makes the least direct gap 1.00 eV, as in HSE06. The band gap in HSE06 is 0.77 eV, and without phonons nothing is absorbed between the two.", "The transition across r²SCAN+rVV10's least direct gap, at a point near k = (0.28, 0, −0.04), is weak: its Kane energy 2|p|²/m is 0.45 eV, as a mean over polarisations. The first transition at that point whose mean Kane energy is 1 eV or more lies 1.63 eV higher.", "Some polarisation reaches 1 per μm at 1.01 eV, and at 1.64 eV all of them do, a spread of 0.63 eV. The first polarisation lies at 44° from a and the last along b, 90° apart.", "Up to 8 eV, the mean ε₂, smoothed by 0.1 eV, has a peak of 23 at 3.4 eV.", "Light of 589 nm lies above the direct gap, so the index there is the real part of a complex one, which we haven't tested and which can change fast with the wavelength. The mean index rises by 0.0564 from 656 to 486 nm, for an Abbe number of 57.9, which doesn't count, since the crystal absorbs at or near those wavelengths.", "Sunlight (AM1.5G) offers 56.3 mA/cm² above the band gap of 0.77 eV, of which a film 500 nm thick on a mirror, with no reflection at its front, absorbs 41.7 by direct transitions. With only the radiative loss of a perfect absorber with that gap, a film's efficiency would be 18.6%.", "Spin–orbit coupling, which is left out, narrows the least direct gap by 0.46 eV, and may move the onsets by as much. A solar cell's efficiency could be far from this one.", "Spin–orbit coupling may invert these bands, which would make this spectrum's edge false.", "The remaining notes are on the crystal's structure and ground state.", "Another structure of this formula, one built by analogy with a form of PbBi₂S₄, in space group Pnma, lies 66 meV per atom below the crystal."]}, "run_times": {"this_property": ["HSE06 single point with band energies (7 atoms, 80 k-points, bands at 7 k-points): 16 s on 16 vCPUs (AMD EPYC).", "r²SCAN+rVV10 single point with independent-particle optics (7 atoms, 160 k-points, 80-point k-mesh for the optics, 69 bands, k·p interpolation between the k-points): 31 s on 4 vCPUs (AMD EPYC).", "r²SCAN+rVV10 single point with independent-particle optics (7 atoms, 160 k-points, 1 k-point for the optics, 12 empty bands): 23 s on 4 vCPUs (AMD EPYC).", "Together these used 7.9 vCPU-minutes."]}}